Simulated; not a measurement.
{"fragment": "N", "formula": "N", "face": "CsCl-type RuSi(110)", "about": "Part of a network of reactions for the thermal atomic layer deposition of RuSi on itself. The slab was cut from the crystal at rev-vdW-DF2's lattice (a = 2.931 Å), and is 6.3 Å thick, with its lowest 50% of atoms held and Ru and Si outermost. In rev-vdW-DF2 it had the lowest surface energy of 8 endings of 5 low-index faces that aren't polar, each in its smallest cell, at chemical potentials midway between those of the film's equilibria with its two neighbouring solids. In rev-vdW-DF2's tests of this slab with Cl, CO and an adatom, a finer k-mesh than the energies' moved an energy of adsorption by up to 0.03 eV (1.5%), a wider cell (where the site was the same) by 0.02 eV (1.1%), and more held layers by 0.04 eV (2.2%), where the percentages are of those energies' mean size. The film is taken to be this form of the crystal, though it may grow in another, or be amorphous.", "method": "Plane-wave PAW DFT. rev-vdW-DF2 made the structures and vibrations, from starts that learned potentials proposed, and r²SCAN+rVV10, optB88-vdW and RPBE are single points on those structures. optB88-vdW is close kin to rev-vdW-DF2, so their agreement shows little, and RPBE has no dispersion, so it binds large fragments too weakly. A star marks what is adsorbed. Each fragment is alone in its cell on a clean face, where a film that grows is crowded and rough. Energies are electronic, with no zero-point energy unless they say so. The slab is Ru32Si32, with its lowest 32 atoms held, in a cell of 0.97 nm² by 20 Å, with a dipole correction. Its k-mesh is 2×2 shifted for structures and 3×3 for energies, which are extrapolated from a Gaussian smearing of 0.2 eV. Each energy had a search for lower electronic states. rev-vdW-DF2's also tested for a magnet, and the other methods have spin only where it found one. Free molecules and solids were relaxed in rev-vdW-DF2 too, in cells and meshes of their own, and each method has one cutoff for them and the slab. Atoms count as bonded within 1.22 times the sum of their covalent radii plus 0.1 Å, and hollows of different stacking aren't told apart. Wavenumbers are with the slab held still, so by the reduced mass the stretch of a bond to one of its atoms is too low, by up to about half where that atom is much the lighter.", "search": "The learned potential PET-MAD relaxed 32 starts, which were made by docking it at random sites. Another learned potential relaxed 48 more starts. DFT relaxed 2 of the proposed structures.", "known_errors": ["Against 9 binding energies of H, O and small molecules on Ru, Rh and Ir, derived from measurements, the mean absolute error was 0.33 eV (29% of the mean size) in rev-vdW-DF2, 0.49 (43%) in r²SCAN+rVV10, 0.33 (29%) in optB88-vdW and 0.29 (25%) in RPBE. In rev-vdW-DF2, all of them were too strong. RPBE's error is mostly that of NH₃ and two alkanes, which it binds too weakly or not at all. In rev-vdW-DF2, 7 differences between them of over 0.2 eV (0.61 on average) were 25% off, and 100% had the right sign. So rev-vdW-DF2 missed our pass mark (0.2 eV and 25%, with differences under 50% off and 85% right in sign). Trends between faces are barely tested. No measured case had a halogen, a precursor or a large ligand, or was on Mo or a compound.", "A random 75 early fragments were searched again, about three times as hard and from another seed. In rev-vdW-DF2 that found a state over 0.1 eV lower (3% of a mean formation energy) in 6 of them, by at most 0.8 eV. The larger ones among them had had about 50 to 65 starts on PET-MAD, where later ones have 112."], "formation_energy_eV": {"reaction": "NH3(g) → N* + 1.5 H2(g)", "rev-vdW-DF2": 0.73, "r²SCAN+rVV10": 0.83, "optB88-vdW": 0.68, "RPBE": 1.24, "range": "0.56 eV, 64% of their mean size (0.15 eV without RPBE)", "signs": "agree"}, "in_rev-vdW-DF2": {"bonded": "N to 2 Ru and 1 Si", "bonds_to_the_slab_Å": {"N1–Si(s)": [1.73], "N1–Ru(s)": [1.98, 1.98]}, "bader_charge_e": -1.38, "work_function_eV": {"clean": 5.14, "with_it": 5.21}, "d_band_centre_of_the_bonded_atoms_when_clean_eV": -1.33, "largest_move_of_a_slab_atom_Å": 0.38, "wavenumbers_cm-1": "458 482 669", "poses_and_their_eV_above_it_on_the_structures_mesh": [["N to 2 Ru and 1 Si", 0.0], ["N to 3 Ru and 2 Si", 0.27]], "structure_Å": "N1 0.00 0.00 0.84; Si(s) -1.27 0.90 0.09; Ru(s) -0.02 -1.74 -0.11; Ru(s) 1.63 0.60 -0.11"}, "run_times": ["a search for a fragment's poses with the learned potential PET-MAD (65 atoms): 39 s on 16 vCPUs (Intel Xeon).", "relaxations with a learned potential, and not DFT (65 atoms): 3 s on one shared H100.", "rev-vdW-DF2 relaxation of a slab, 3 runs (64 to 65 atoms): 22 to 127 s each on 16 vCPUs (AMD EPYC, Intel Xeon).", "rev-vdW-DF2 single point on a slab, with a search for lower electronic states, 3 runs (64 to 65 atoms): 17 to 189 s each on 16 vCPUs (AMD EPYC).", "r²SCAN+rVV10 single point on a slab, with a search for lower electronic states, 2 runs (64 to 65 atoms): 114 to 117 s each on 16 vCPUs (AMD EPYC, Intel Xeon).", "optB88-vdW single point on a slab, with a search for lower electronic states, 2 runs (64 to 65 atoms): 28 to 54 s each on 16 vCPUs (AMD EPYC, Intel Xeon).", "RPBE single point on a slab, with a search for lower electronic states, 2 runs (64 to 65 atoms): 21 to 24 s each on 16 vCPUs (AMD EPYC).", "rev-vdW-DF2 force constants of an adsorbate by finite differences in the DFT code (65 atoms): 110 s on 16 vCPUs (Intel Xeon)."]}